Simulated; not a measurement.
{"material": "amorphous SiO₂/largely crystalline HfO₂ with an oxide layer of Bi", "family": "dipole layers between amorphous silica and largely crystalline hafnia", "design": {"dopant": "Bi", "codopant": null, "share": 50}, "added_cations_1e14_per_cm2": {"Bi": 7.26}, "method": "Learned potentials made this structure. NEP89 quenched the two films, and PET-MAD relaxed them, and then, with every mass set to 25 u, melted the middle of the stack at 5000 K, held it at 3200 K for 4.5 ps, cooled it to 1400 K in 9 ps and then to 100 K, and relaxed it. r²SCAN at 500 eV (PAW, Γ point, dipole correction) then relaxed it for up to 12 steps, towards 0.12 eV/Å. Atoms tagged 0 stayed where the potentials put them, and those tagged 2 moved as one body. The undoped stacks' and crystalline oxides' values were calculated beforehand in the DFT code, with the same PAW files. A threshold shift is the vacuum step of a blank, which is the same stack with a layer of HfO₂, less this stack's.", "check_against_measurements": "This method missed its check: for six elements, differences between mean shifts were 0.32 V off, where 0.25 was allowed and predicting no change gives 0.44. That supports a large change's direction, and not its size. The other quantities are unchecked. No measured shift was compared for Bi.", "limits": "There is no silicon channel, gate metal or fixed charge, and the layer was put at the interface by hand. The potentials have no explicit long-range electrostatics. PET-MAD's energies favour large dipoles more than r²SCAN's do, so it probably exaggerates differences between layers. The slab's free faces can set its gap. The melt's height is fixed by an assumed volume for each oxide, which the added thickness mostly repeats.", "note": "This is one small glass. Its step scatters from glass to glass by 0.6 to 1.2 V, depending on the layer, so only the mean of many is a prediction. A state's shares are as the DFT code divides it among the atoms, and another division would give other shares.", "zero_of_the_shifts": "The blank only adds HfO₂ to HfO₂, which should shift nothing, yet its vacuum step lies 0.26 ± 0.05 V from that of the stack with no layer, for an unknown cause. So the zero of these shifts is unsure by about that much, and those from the blank were mostly more negative than the measured ones.", "threshold_shift_of_all_cells_V": {"mean": -0.673, "standard_error": 0.064, "cells": 128, "mean_from_the_stack_with_no_layer": -0.408}, "r2SCAN": {"vacuum_step_hafnia_less_silica_eV": -1.37, "slab_gap_eV": 3.586, "highest_filled_state_shares": {"Si": 0.03, "O": 0.9, "Hf": 0.0, "Bi": 0.06}, "lowest_empty_state_shares": {"Si": 0.02, "O": 0.42, "Hf": 0.01, "Bi": 0.55}, "threshold_shift_V": 0.122, "largest_force_left_eV_per_angstrom": 0.562, "dopants": {"Bi": {"effective_coordination_number": 3.87, "oxygen_bond_angstrom": 2.221, "share_of_its_oxygens_on_Si": 0.52, "share_of_its_oxygens_on_Hf": 0.48}}, "Si_O_Si_bridges": 42, "oxygens_on_one_Si": 12, "O_O_bonds": 0}, "structure_from_the_learned_potentials": {"cell_angstrom": [10.5, 10.5, 30.0], "elements": "Si O O O O O O Si O Si O O Si O Si Si O O O O O O O Si O Si Si Si O Si O O Si O Si O O O Si Si O O O O O O Si Si O O O O O O Si Si O O O O O Si Si O O O O Si O Si O Si Hf O O Hf O O Hf Hf Hf O O Hf O O Hf O O O O O O Hf Hf O O Hf O O O O O O O O Hf O O Hf O O Hf Hf O O Hf O O O O O O Hf O Hf O O O Hf O O O Hf Hf Hf Hf O O O O O Hf Hf O Bi O O Bi Bi O Bi O O Bi O O O Bi O Bi O O Bi", "tags": "11101010101011101001100101010110001111101001011000011100110100110100000121111222111222112121221211121112111222122122121122212111121221212121222211111111111111111111", "positions_angstrom": [[9.514, 5.539, 13.568], [2.821, 10.431, 11.137], [7.04, 2.238, 18.985], [4.388, 4.452, 6.299], [4.49, 2.983, 15.407], [7.135, 4.186, 6.232], [9.906, 3.041, 11.666], [8.097, 5.47, 6.608], [8.26, 4.583, 13.042], [2.338, 1.19, 6.044], [6.37, 1.236, 10.042], [5.652, 2.505, 7.677], [5.2, 7.144, 9.816], [8.879, 6.488, 14.741], [8.344, 3.562, 11.808], [0.326, 8.301, 8.669], [6.758, 6.607, 10.144], [5.387, 7.601, 8.277], [7.51, 8.94, 7.21], [6.523, 10.425, 12.429], [2.59, 8.084, 12.016], [2.685, 3.723, 8.012], [7.8, 0.941, 7.801], [0.924, 3.269, 11.115], [9.202, 10.196, 5.655], [6.236, 1.299, 11.656], [0.176, 9.542, 5.986], [3.015, 3.585, 15.55], [9.549, 5.746, 5.907], [3.286, 1.464, 11.266], [0.214, 8.897, 12.213], [5.148, 8.707, 6.015], [6.307, 1.23, 8.448], [0.181, 9.492, 7.601], [2.932, 8.909, 10.598], [7.128, 8.968, 14.617], [9.762, 8.079, 9.904], [4.496, 8.557, 10.356], [7.312, 5.276, 9.346], [5.132, 10.328, 6.272], [7.34, 2.353, 12.171], [1.743, 5.409, 6.072], [5.978, 4.854, 8.513], [1.478, 4.773, 11.157], [0.517, 6.892, 7.878], [3.486, 1.989, 9.749], [1.483, 8.654, 13.198], [0.481, 6.482, 6.304], [0.49, 7.967, 5.519], [2.345, 2.781, 5.586], [3.814, 0.568, 5.726], [8.161, 8.514, 12.058], [1.805, 8.591, 9.47], [7.851, 4.202, 10.414], [2.765, 4.144, 6.441], [6.256, 7.944, 6.946], [0.159, 4.626, 14.187], [2.637, 4.092, 17.069], [8.501, 5.274, 8.183], [4.691, 1.709, 12.019], [6.557, 0.323, 5.609], [7.849, 10.387, 6.54], [7.682, 9.584, 13.202], [9.816, 6.454, 12.191], [1.267, 0.123, 5.414], [0.936, 2.608, 9.632], [5.297, 0.058, 7.897], [2.272, 2.344, 8.757], [1.971, 1.234, 7.627], [5.749, 4.013, 7.123], [7.004, 6.656, 6.328], [9.584, 7.934, 11.551], [9.929, 2.222, 24.151], [4.52, 0.516, 20.497], [7.059, 3.969, 20.899], [0.379, 5.756, 20.46], [1.682, 5.727, 18.944], [3.531, 3.971, 24.577], [2.089, 7.47, 23.056], [4.68, 5.719, 24.143], [3.035, 4.045, 19.136], [9.408, 9.25, 18.845], [1.778, 9.338, 18.897], [9.927, 5.722, 24.159], [5.929, 5.72, 22.558], [5.971, 0.469, 24.525], [0.466, 2.199, 20.416], [9.799, 3.919, 20.604], [8.779, 7.473, 24.586], [1.792, 7.501, 20.854], [8.783, 0.478, 24.585], [1.85, 0.493, 20.878], [8.78, 3.97, 24.581], [4.678, 9.217, 24.149], [0.421, 9.253, 20.404], [0.679, 9.215, 22.574], [9.47, 5.768, 18.951], [8.306, 4.042, 19.188], [6.839, 9.183, 18.979], [0.722, 3.973, 24.524], [7.05, 7.476, 20.901], [1.818, 3.934, 20.85], [8.408, 4.137, 17.021], [3.207, 9.218, 22.762], [9.555, 2.199, 18.703], [1.845, 2.49, 15.22], [3.016, 7.402, 19.093], [8.458, 2.223, 22.762], [0.723, 0.472, 24.524], [7.344, 7.472, 23.052], [9.79, 7.533, 20.679], [3.531, 7.47, 24.576], [9.93, 9.221, 24.161], [5.608, 5.708, 20.451], [8.457, 9.224, 22.774], [3.203, 5.72, 22.76], [8.256, 0.452, 19.194], [0.686, 2.221, 22.568], [7.444, 0.13, 17.023], [7.069, 0.446, 20.889], [0.677, 5.725, 22.572], [3.21, 2.219, 22.767], [5.972, 3.977, 24.524], [5.653, 2.286, 20.472], [3.532, 0.468, 24.58], [5.573, 9.161, 20.537], [4.451, 0.404, 17.166], [1.509, 7.344, 14.108], [3.038, 7.43, 17.03], [7.345, 0.473, 23.057], [4.494, 7.44, 20.704], [8.456, 5.723, 22.771], [5.971, 7.466, 24.52], [8.303, 7.457, 19.223], [7.342, 3.973, 23.052], [3.079, 0.442, 19.07], [4.678, 2.22, 24.156], [4.227, 5.704, 18.912], [5.932, 2.226, 22.573], [9.781, 0.515, 20.61], [0.721, 7.472, 24.534], [5.932, 9.216, 22.567], [2.093, 3.97, 23.051], [2.094, 0.469, 23.053], [4.165, 6.046, 10.422], [5.694, 2.11, 16.903], [1.807, 2.129, 18.85], [10.026, 1.22, 15.873], [5.602, 9.108, 17.077], [8.868, 9.497, 15.904], [4.276, 9.078, 18.863], [1.653, 6.25, 15.994], [7.959, 7.532, 17.138], [8.94, 10.457, 13.775], [0.024, 3.023, 16.792], [4.404, 2.461, 18.687], [1.725, 10.029, 13.986], [6.961, 5.687, 18.943], [0.466, 1.276, 13.917], [2.048, 2.322, 11.952], [7.419, 5.809, 16.079], [2.948, 5.016, 14.73], [4.501, 3.952, 20.705], [2.977, 5.771, 12.225]]}, "structure_after_r2SCAN": {"cell_angstrom": [10.5, 10.5, 30.0], "elements": "Si O O O O O O Si O Si O O Si O Si Si O O O O O O O Si O Si Si Si O Si O O Si O Si O O O Si Si O O O O O O Si Si O O O O O O Si Si O O O O O Si Si O O O O Si O Si O Si Hf O O Hf O O Hf Hf Hf O O Hf O O Hf O O O O O O Hf Hf O O Hf O O O O O O O O Hf O O Hf O O Hf Hf O O Hf O O O O O O Hf O Hf O O O Hf O O O Hf Hf Hf Hf O O O O O Hf Hf O Bi O O Bi Bi O Bi O O Bi O O O Bi O Bi O O Bi", "tags": "11101010101011101001100101010110001111101001011000011100110100110100000121111222111222112121221211121112111222122122121122212111121221212121222211111111111111111111", "positions_angstrom": [[9.778, 5.623, 13.253], [2.812, 10.448, 11.091], [7.016, 2.09, 18.715], [4.388, 4.452, 6.299], [4.528, 2.834, 15.12], [7.135, 4.186, 6.232], [9.853, 2.918, 11.551], [8.097, 5.47, 6.608], [8.516, 4.559, 13.024], [2.338, 1.19, 6.044], [6.37, 1.245, 10.056], [5.652, 2.505, 7.677], [5.155, 7.134, 9.819], [9.322, 6.325, 14.667], [8.355, 3.546, 11.772], [0.326, 8.301, 8.669], [6.733, 6.619, 10.145], [5.387, 7.601, 8.277], [7.51, 8.94, 7.21], [6.429, 10.527, 12.526], [2.53, 8.084, 11.963], [2.685, 3.723, 8.012], [7.8, 0.941, 7.801], [0.852, 3.207, 10.985], [9.202, 10.196, 5.655], [6.181, 1.363, 11.667], [0.176, 9.542, 5.986], [3.107, 3.53, 15.315], [9.549, 5.746, 5.907], [3.255, 1.485, 11.242], [0.17, 9.001, 12.228], [5.148, 8.707, 6.015], [6.307, 1.23, 8.448], [0.181, 9.492, 7.601], [2.93, 8.913, 10.572], [7.176, 8.78, 14.492], [9.707, 8.24, 9.833], [4.491, 8.581, 10.338], [7.302, 5.303, 9.344], [5.132, 10.328, 6.272], [7.263, 2.442, 12.2], [1.743, 5.409, 6.072], [5.978, 4.854, 8.513], [1.405, 4.684, 10.737], [0.517, 6.892, 7.878], [3.496, 2.026, 9.743], [1.507, 8.714, 13.13], [0.481, 6.482, 6.304], [0.49, 7.967, 5.519], [2.345, 2.781, 5.586], [3.814, 0.568, 5.726], [8.117, 8.725, 11.912], [1.795, 8.578, 9.459], [7.838, 4.244, 10.429], [2.765, 4.144, 6.441], [6.256, 7.944, 6.946], [0.713, 4.919, 13.333], [2.752, 3.921, 16.87], [8.501, 5.274, 8.183], [4.639, 1.771, 12.014], [6.557, 0.323, 5.609], [7.849, 10.387, 6.54], [7.623, 9.638, 13.171], [9.714, 6.603, 11.932], [1.267, 0.123, 5.414], [0.882, 2.426, 9.568], [5.297, 0.058, 7.897], [2.272, 2.344, 8.757], [1.971, 1.234, 7.627], [5.749, 4.013, 7.123], [7.004, 6.656, 6.328], [9.534, 8.128, 11.451], [9.942, 2.084, 23.894], [4.535, 0.368, 20.274], [7.078, 3.826, 20.634], [0.395, 5.612, 20.201], [1.718, 5.596, 18.698], [3.544, 3.832, 24.321], [2.101, 7.331, 22.799], [4.692, 5.58, 23.887], [3.099, 3.937, 18.917], [9.439, 9.112, 18.586], [1.805, 9.18, 18.678], [9.94, 5.583, 23.902], [5.942, 5.582, 22.302], [5.984, 0.33, 24.268], [0.446, 2.043, 20.198], [9.818, 3.782, 20.328], [8.792, 7.334, 24.329], [1.803, 7.358, 20.614], [8.795, 0.34, 24.329], [1.883, 0.397, 20.599], [8.793, 3.831, 24.324], [4.691, 9.078, 23.892], [0.428, 9.102, 20.155], [0.691, 9.076, 22.317], [9.5, 5.633, 18.69], [8.318, 3.914, 18.898], [6.853, 9.019, 18.708], [0.735, 3.834, 24.267], [7.066, 7.344, 20.649], [1.839, 3.758, 20.582], [8.39, 4.011, 16.793], [3.219, 9.08, 22.505], [9.527, 2.017, 18.516], [1.842, 2.54, 14.969], [3.046, 7.284, 18.887], [8.471, 2.084, 22.505], [0.735, 0.333, 24.267], [7.357, 7.333, 22.795], [9.802, 7.389, 20.424], [3.544, 7.331, 24.32], [9.942, 9.082, 23.904], [5.648, 5.579, 20.209], [8.47, 9.085, 22.518], [3.216, 5.581, 22.504], [8.274, 0.312, 18.951], [0.698, 2.082, 22.312], [7.536, -0.002, 16.81], [7.078, 0.301, 20.629], [0.69, 5.586, 22.315], [3.222, 2.08, 22.51], [5.985, 3.838, 24.267], [5.669, 2.142, 20.228], [3.544, 0.329, 24.323], [5.601, 9.028, 20.284], [4.53, 0.252, 16.875], [1.465, 7.504, 14.156], [3.078, 7.331, 16.827], [7.358, 0.334, 22.801], [4.512, 7.314, 20.456], [8.469, 5.584, 22.514], [5.984, 7.328, 24.263], [8.32, 7.305, 18.967], [7.355, 3.834, 22.795], [3.126, 0.273, 18.83], [4.69, 2.081, 23.9], [4.263, 5.574, 18.679], [5.944, 2.088, 22.317], [9.791, 0.347, 20.397], [0.734, 7.333, 24.277], [5.945, 9.077, 22.31], [2.106, 3.831, 22.794], [2.107, 0.33, 22.796], [4.108, 6.074, 10.431], [5.727, 1.969, 16.64], [1.708, 1.95, 18.498], [10.385, 0.906, 15.865], [5.668, 8.952, 16.789], [8.985, 9.328, 15.773], [4.296, 8.973, 18.62], [1.713, 6.17, 15.817], [8.008, 7.38, 16.888], [8.848, 10.515, 13.806], [0.344, 2.703, 16.802], [4.365, 2.259, 18.47], [1.863, 10.118, 13.828], [6.986, 5.569, 18.7], [0.474, 1.195, 13.799], [1.999, 2.346, 11.896], [7.613, 5.659, 15.731], [3.108, 5.002, 14.593], [4.532, 3.818, 20.459], [2.654, 5.649, 12.135]]}, "run_times": ["melt and quench of 2 cells with the learned potential PET-MAD, 64 runs (164 atoms): 2,056 to 6,137 s each on 4 vCPUs (AMD EPYC, Intel Xeon).", "r²SCAN relaxation, 128 runs (164 atoms): 102 to 1,683 s each on 16 vCPUs (AMD EPYC, Intel Xeon).", "HSE06 single point, 4 runs (164 atoms): 392 to 1,036 s each on 16 vCPUs (AMD EPYC, Intel Xeon)."]}